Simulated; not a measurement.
{"formula": "Zr4In2CN", "space_group": "P-3m1", "property": "plasma frequency and Fermi velocity", "method": {"name": "r²SCAN", "program": "The DFT code and BoltzTraP2 26.3.1", "known_error": "In our tests on 28 metals, its plasma frequencies missed the measured ones by 13% in the median and were mostly too high, most of all in the magnets Fe and FeSn, at 1.7 and 2.6 times the measured."}, "notes": ["BoltzTraP2 interpolated the bands from 1057 irreducible k-points. The sums over the Fermi surface are at 300 K, without spin–orbit coupling. The plasma frequency is Drude's, unscreened. All electrons are taken to have one mean free path λ, which isn't calculated. Correlations that make electrons heavier are left out."], "values": {"plasma_frequency_eV": 3.35, "rms_fermi_velocity_1e5_m_per_s": 4.76, "resistivity_times_mean_free_path_1e-16_ohm_m2": 22.6, "lowest_plasma_frequency_eV": 2.3, "highest_plasma_frequency_eV": 3.77, "resistivity_times_mean_free_path_along_best_axis_1e-16_ohm_m2": 17.8, "resistivity_times_mean_free_path_along_worst_axis_1e-16_ohm_m2": 49.0}, "structure": {"cell": {"a": 3.344, "c": 14.838}, "sites": [["Zr", "2d", "1/3", "2/3", 0.0836], ["Zr", "2d", "1/3", "2/3", 0.4188], ["In", "2d", "1/3", "2/3", 0.7476], ["C", "1a", 0, 0, 0], ["N", "1b", 0, 0, 0.5]], "relaxed_in": "r²SCAN", "starting_structure": "a calculated one from the Open Quantum Materials Database"}, "ground_state": {"method": "r²SCAN", "program": "dft", "energy_above_hull_meV_per_atom": 0, "magnetic_order": "none"}, "notes_on_the_results": {"notes": ["The plasma frequency is 3.77 eV in the ab plane and 2.30 along c, with a root mean square of 3.35. On their own k-mesh, these sums have 0.34 states per eV and atom at the Fermi level.", "The resistivity times λ is 17.8 × 10⁻¹⁶ Ω m² in the ab plane and 49.0 along c, with a harmonic mean of 22.6."]}, "run_times": {"this_property": ["r²SCAN single point with band energies (8 atoms, 432 k-points, bands at 88 k-points): 14 s on 4 vCPUs (AMD EPYC).", "r²SCAN single point with band energies, 6 runs (8 atoms, 432 k-points): from 7 s (bands at 182 k-points) to 19 s (bands at 1,057 k-points) on 16 vCPUs (AMD EPYC), summing to 67 s.", "BoltzTraP2, band interpolation and Boltzmann transport, 4 runs (8 atoms, 6 bands): from 6 s (88 irreducible k-points) to 10 s (1,057 irreducible k-points) on 4 vCPUs (AMD EPYC), summing to 30 s.", "Together these used 21 vCPU-minutes."]}}